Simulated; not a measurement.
{"formula": "TlCaLaBr6", "space_group": "P-31c", "property": "spin–orbit splittings at the band edges", "method": {"name": "r²SCAN with spin–orbit coupling", "program": "dft", "known_error": "In our tests on 11 semiconductors with no atom heavier than tellurium, r²SCAN's split-off energies were typically 5% under the measured ones (in Carrier and Wei, arXiv:cond-mat/0403409), while its gaps are usually too narrow, and its spin splittings have had only one test against measurement (Sakano et al., arXiv:1205.3005)."}, "notes": ["The bands, and so the gap, were made self-consistent with spin–orbit coupling, with no atom moved.", "The crystal has an inversion, which with time reversal keeps every level twofold, so no band's spins are split.", "The remaining notes are on the crystal's structure and ground state.", "Without spin–orbit coupling, the gap in r²SCAN+rVV10 of a halide of Tl or Pb is typically about 10% too narrow.", "With spin–orbit coupling a gap in r²SCAN+rVV10 is usually too narrow, so it needn't be nearer the real one than the gap without."], "structure": {"cell": {"a": 7.561, "c": 13.561}, "sites": [["Tl", "2b", 0, 0, 0], ["Ca", "2c", "1/3", "2/3", 0.25], ["La", "2d", "2/3", "1/3", 0.25], ["Br", "12i", 0.006, 0.3712, 0.128]], "relaxed_in": "r²SCAN+rVV10", "starting_structure": "a calculated one from the Alexandria database"}, "values": {"r²SCAN_gap_without_the_coupling_eV": 3.71, "r²SCAN_gap_with_the_coupling_eV": 3.59, "valence_top_at": "Γ", "conduction_bottom_at": "Γ", "valence_spin_splitting_meV": 0, "valence_spin_splitting_coefficient_α_eV_Å": 0, "conduction_spin_splitting_meV": 0, "conduction_spin_splitting_coefficient_α_eV_Å": 0}, "ground_state": {"method": "r²SCAN+rVV10", "program": "dft", "energy_above_hull_meV_per_atom": 67, "magnetic_order": "none"}, "notes_on_the_results": {"notes": ["Without the coupling, neither edge is a threefold level that lies clear of the other bands, so no split-off energy is given."]}, "run_times": {"this_property": ["r²SCAN single point, 2 runs (18 atoms): 15 s (18 k-points) and 21 s (75 k-points) on 4 vCPUs (Intel Xeon).", "r²SCAN single point with band energies, 2 runs (18 atoms, 18 k-points): 8 s (bands at 21 k-points) and 11 s (bands at 30 k-points) on 16 vCPUs.", "r²SCAN+SOC single point with band energies (18 atoms, 18 k-points, with a search for the band edges over many further k-points): 18 s on 16 vCPUs (Intel Xeon).", "Together these used 12 vCPU-minutes."]}}